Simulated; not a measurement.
{"formula": "Mg4IrPtSn2", "space_group": "P-6m2", "property": "optical response and colour of a metal", "method": {"name": "r²SCAN", "program": "dft", "known_error": "In our tests on 21 metals, its reflectance near 633 nm missed the measured one by 4 percentage points in the median, but by 19 to 28 in copper, TiN and AuAl₂, and in an earlier test by 38 in VN."}, "notes": ["The spectrum is that of independent particles, without local fields or spin–orbit coupling. The free electrons' damping isn't calculated, but taken as 0.1 eV. The transitions between bands are smeared by 0.1 eV, and their lifetimes, which would smooth peaks and dips, are left out.", "A reflectance is a flat surface's at normal incidence, and the colour is that of its mirror reflection in daylight. They and ε are means over polarisations. The film is free-standing and has that mean ε, and the sunlight is AM1.5G. The sphere is far smaller than the wavelength, and a value for a range is a mean over photon energy.", "The lowest plasmon is taken as the first energy at which ε₁ rises through zero with an ε₂ under 2, or under 5 if that zero is sharp. The strongest peak of energy loss can lie far higher. Over 8 eV ε₁ often grazes zero, so the plasmon can be many eV wide, and another zero could have counted. Its energy hasn't been tested against measurement."], "values": {"unscreened_plasma_energy_of_free_electrons_eV": 4.48, "least_unscreened_plasma_energy_over_polarisations_eV": 1.05, "polarisation_of_plasmon_and_onset": "across c", "lowest_plasmon_eV": 14.36, "interband_onset_eV": null, "reflectance_percent": {"450 nm": 44, "550 nm": 46, "633 nm": 52, "650 nm": 52}, "permittivity_at_633_nm": {"ε1": 0.89, "ε2": 18}, "interband_ε2": {"0.5 eV": 29, "0.75 eV": 21, "1 eV": 18, "1.25 eV": 12, "1.5 eV": 13, "2 eV": 17, "3 eV": 11, "5 eV": 7.7}, "colour_CIELAB": {"L*": 74, "a*": 3, "b*": 3, "C*": 4}, "sunlight_absorbed_by_an_opaque_piece_percent": 48, "daylight_through_a_10_nm_film_percent": 32, "width_of_hyperbolic_range_eV": 0.49, "absorption_of_a_small_sphere_in_water_um2_per_um3": {"400 to 700 nm": 15, "700 to 1350 nm": 5.7}, "mean_interband_ε2_from_800_to_2500_nm": 18}, "structure": {"cell": {"a": 4.565, "c": 8.573}, "sites": [["Mg", "2g", 0, 0, 0.3217], ["Mg", "2h", "1/3", "2/3", 0.169], ["Ir", "1a", 0, 0, 0], ["Pt", "1d", "1/3", "2/3", 0.5], ["Sn", "1e", "2/3", "1/3", 0], ["Sn", "1f", "2/3", "1/3", 0.5]], "relaxed_in": "r²SCAN", "starting_structure": "a calculated one from the Open Quantum Materials Database"}, "ground_state": {"method": "r²SCAN", "program": "dft", "energy_above_hull_meV_per_atom": 0, "magnetic_order": "none"}, "notes_on_the_results": {"notes": ["The free electrons' plasma energy is 4.48 eV (5.4 across c and 1.0 along c). The plasmon is given for light polarised across c, where the crystal conducts best. That polarisation's ε₁ first rises through zero at 1.56 eV, but with an ε₂ of 16 that is too damped to count as a plasmon. The lowest zero that is sharp, or has little loss, is the plasmon at 14.36 eV.", "Up to 8 eV, the mean ε₂ of the transitions between bands has local peaks of 32 at 0.6 eV, 19 at 1.9 eV and 13 at 3.8 eV. For light polarised across c, the ε₂ of the transitions between bands is already over 1 at 0.3 eV, the lowest energy that is looked at, so no onset is given. A clear window, in which it stays under 1 just above the plasmon, is looked for only where the plasmon lies under 5 eV.", "At 633 nm, by axis, ε is −1.0 + 19i across c and 4.7 + 16i along c. Depending on the polarisation, it reflects 54% across c and 46% along c, a contrast of 8 points.", "The absorption of a small sphere of it in water has no strong, clear peak between 0.5 and 5 eV, but rises to 66 μm² per μm³ by 5 eV. The sphere's plasmon needs ε₁ near −3.5 and a small ε₂.", "From 0.3 eV, the lowest energy that is looked at, to 0.79 eV the crystal is hyperbolic: ε₁ is negative for one polarisation and positive for another, and in both larger in size than ε₂. The loss matters least at 0.37 eV, where ε is −149 + 79i across c and 12 + 6.6i along c. Its upper end is set by the negative ε₁, and just beyond it ε is −32 + 32i across c."]}, "run_times": {"this_property": ["r²SCAN single point with independent-particle optics (8 atoms, 500 k-points, 56 empty bands): 9.3 min on 4 vCPUs (AMD EPYC)."]}}